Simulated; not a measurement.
{"subject": "A step of wet etching: the Si–N bond of Si(OH)₂–NH in the ring Si(OH)₂NH(SiH₂NH)₃, attacked in water by H₃O⁺ (hydrolysis), with 3 further water molecules", "context": "The cluster is a free molecule that stands for one site of silicon nitride, with no lattice to hold it. The etchant is met in acid baths. Clusters and etchants are crossed systematically, so this needn't be a workable etch, and one step's rate isn't a film's etch rate.", "cluster_smiles": "O[Si:1]1(O)N[SiH2]N[SiH2]N[SiH2][NH:2]1", "etchant_smiles": "[OH3+:3]", "numbered_atoms": "1 is the centre, 2 leaves it, and 3 or an atom like it attacks. Protons on N, O, S and halogens are free to move, so the names are of the starting forms.", "total_charge": 1, "method": {"search": "A learned potential (OrbMol-v2), with a correction for the solvent that we fitted to DFT, searched at random for the complexes, intermediates and saddles, with protons passing directly or by way of the other molecules. It kept only paths on which the named etchant breaks the named bond, though a water may bind the centre too, and which leave the cluster's other bonds whole. So an attack by another of the molecules, on another bond or on a capping group may be faster. Most of that search ran on a quicker network that we taught to copy the potential, which then refined the lowest. All structures are closed shells, so no path by way of radicals, or of the solid's own electrons and holes, was searched.", "structures_and_vibrations": "B3LYP-D4 in PySCF, in a C-PCM continuum of water with SMD's radii (but at least 2 Å for metals), then converged the lowest candidates, followed each saddle downhill to both its ends by relaxations in short steps, and gave the vibrations, by differences of its forces. Its basis is def2-SVP on H to F, and def2-TZVP on heavier atoms without the main groups' f functions, with diffuse functions on N, chalcogens and halogens. Every structure, vibration and energy here is from DFT or beyond. ", "energies": "Final energies are single points by PySCF, in the def2-TZVPD basis with density fitting, in SMD's continuum of water at 25 °C, with SMD18's radii for Br and I and at least 2 Å for each metal. Elements past Kr have def2's scalar-relativistic core potentials, and there is no other relativity, no spin–orbit coupling and no counterpoise correction. The second continuum is C-PCM, with 1.2 times the van der Waals radii (1.32 Å for H, and at least 2.4 Å for metals) and no surface tensions. The values in a vacuum are on the same structures. There most ions with two or more negative charges don't bind their last electrons, which only the basis holds in. CCSD(T) is a composite estimate of its basis limit in a vacuum, with ωB97M-V's solvation energy added: Hartree–Fock in quadruple zeta, MP2's correlation extrapolated from triple and quadruple zeta (both by PySCF), and Psi4's DLPNO-CCSD(T) less its local MP2 in triple zeta, with its normal cut-offs, but for a tight one on pairs and looser ones on triples. The bases are jun-cc-pV(n+d)Z for H, B to F and Al to Cl, cc-pwCVnZ for the d block, and aug-cc-pwCVnZ less its highest diffuse shell for the heavier p block, with core potentials from Cu on. The d block's outer cores and the heavier p block's d shells are correlated, and other cores are frozen. On 14 small reactions of ours, the local approximation was 0.014 eV (0.6% of their mean size) from canonical CCSD(T) on average, and at most 0.04 eV (3%), and bound every complex a little too weakly. ωB97M-V was repeated in def2-QZVPPD, as a check of the basis. Psi4 repeated ωB97M-V as a second code, with PCMSolver's IEF-PCM on the same spheres, in the median of five tilings. It began from PySCF's orbitals in a small basis, and took from PySCF SMD's surface tensions and any core potentials' integrals.", "charges_and_bond_orders": "Charges, Wiberg's bond orders (both in intrinsic atomic orbitals) and frontier levels are ωB97M-V's in SMD. Atoms are numbered by their lines in that point's own structure, and angles are in degrees.", "free_energies": "A free energy adds to each method's energy the zero-point and thermal terms of a rigid rotor and harmonic oscillator, with Grimme's free-rotor entropy for soft modes, at 1 mol/L. Each state is the lowest arrangement that was found for it, with no symmetry number or entropy of conformers, so values are for one bond. Changes of conformer and of hydrogen bonds, the moves of protons away from an intermediate's centre or within the reactants' and products' complexes, and a metal's uptake of water are all taken to be fast.", "barriers_and_rates": "The barrier is the largest rise in free energy along the path, from the separate reactants, their complex, or any intermediate that is reached before that rise's top. B3LYP-D4, with estimated thermal terms, judges which minima off the path are so reached. But where such a minimum seemed deep enough to raise the barrier, and its way in lay within about 30 kJ/mol of that top, ωB97M-V at 25 °C settles it for all methods. Every method's barrier is along the path that is lowest by ωB97M-V, which needn't be its own lowest. Rates are Eyring's, with no tunnelling or recrossing. The continuum is that of pure water at 25 °C at every temperature, which is a rough stand-in for a hot or concentrated bath, and its own entropy is counted in the energy. Bringing molecules together costs a gas's entropy here, so a barrier from the separate reactants probably grows too fast with temperature, by roughly 15 kJ/mol in 100 K, and these rates give no reliable activation energy."}, "known_errors": "These calculations missed their check against measurements, in every method. On 31 measured rates of molecules in water, ωB97M-V's barriers are 13 kJ/mol (17%) off on average, which is over a hundredfold in rate. It orders 49 of 53 clearly different pairs of molecules' rates rightly, but its differences are about as far off as the measured ones are large. Against 19 etch rates of Si, Ge and their compounds, each taken as one site's barrier, it's 27 kJ/mol (30%) off, and orders only 16 of 21 clear pairs rightly, so it doesn't predict selectivities. Its 22 activation energies are 30 kJ/mol (51%) too low on average. No molecule tested an oxidation, fluoride's attack on Si, or any bond of Si or Ge but Si–O, and nothing tested HfO₂, ZrO₂, a low-k film or any III–V compound but AlN. For Si–N bonds, ωB97M-V's barriers are 38 kJ/mol (40%) too low on average against six etch rates of silicon nitride, and they wrongly make it faster than silica in dilute HF. Water's own path also runs in such a bath, so a barrier above water's doesn't mean that this etchant slows the step. In our own tests, three new searches in place of the one, with an earlier and less thorough way of following them up, moved 102 barriers by 4 kJ/mol (6%) on average, 13 of them by over 10, and by at most 26. Converging and vibrating the structures again in a triple-zeta basis on every atom moved 21 smaller cases' barriers by 1.2 kJ/mol (1.4%) on average, and by at most 4. The forces leave out the grid's response. Adding it, on a finer grid, moved 34 structures' free energies by 0.3 kJ/mol on average (0.4% of a typical barrier), and by at most 3.", "separate_reactants": {"about": "The zero of every level is the cluster alone at 1 mol/L, and the etchant together with its waters at 1 mol/L, each in the continuum.", "cluster": {"centre": "Si2", "centre's_charge": 1.86, "centre's_neighbours": [{"atoms": "Si2–N10", "group": "NH(Si), which leaves", "length_ang": 1.708, "bond_order": 0.78, "charge": -1.21, "hydrogen_bonds_accepted": 0}, {"atoms": "Si2–O1", "group": "OH", "length_ang": 1.645, "bond_order": 0.75, "charge": -0.91, "hydrogen_bonds_accepted": 0, "angle_from_the_leaving_atom": 106}, {"atoms": "Si2–O3", "group": "OH", "length_ang": 1.655, "bond_order": 0.71, "charge": -0.92, "hydrogen_bonds_accepted": 0, "angle_from_the_leaving_atom": 115}, {"atoms": "Si2–N4", "group": "NH(Si)", "length_ang": 1.714, "bond_order": 0.75, "charge": -1.21, "hydrogen_bonds_accepted": 0, "angle_from_the_leaving_atom": 109}], "highest_filled_eV": -9.544, "lowest_empty_eV": 0.787}, "etchant_with_its_waters": {"molecules": "H₃O⁺ + 3 H₂O", "highest_filled_eV": -12.24, "imaginary_modes_counted_as_real_per_cm": ["30i"]}}, "mechanism": "associative: the centre takes a new group, and the bond breaks afterwards", "lowest_path_found": [{"point": "the reactants' complex", "molecules": "Si₄H₁₃N₄O₂⁺ + 4 H₂O", "free_energy_at_25_C_kJ_per_mol": {"ωB97M-V": 19.6, "PBE0-D3(BJ)": 14.3, "r²SCAN-D4": 15.9, "LC-ωPBE-D3(BJ)": 21.0, "ωB97M-V in C-PCM": 10.4}, "energy_without_thermal_terms_by_ωB97M-V_kJ_per_mol": -56.5, "centre": "Si2", "centre's_charge": 1.87, "centre's_neighbours": [{"atoms": "Si2–N10", "group": "NH₂(Si), which leaves", "length_ang": 1.844, "bond_order": 0.54, "charge": -0.98, "hydrogen_bonds_accepted": 0}, {"atoms": "Si2–O1", "group": "OH", "length_ang": 1.619, "bond_order": 0.82, "charge": -0.92, "hydrogen_bonds_accepted": 0, "angle_from_the_leaving_atom": 104}, {"atoms": "Si2–O3", "group": "OH", "length_ang": 1.619, "bond_order": 0.8, "charge": -0.92, "hydrogen_bonds_accepted": 0, "angle_from_the_leaving_atom": 106}, {"atoms": "Si2–N4", "group": "NH(Si)", "length_ang": 1.692, "bond_order": 0.82, "charge": -1.2, "hydrogen_bonds_accepted": 0, "angle_from_the_leaving_atom": 109}]}, {"point": "saddle 1", "what": "Between the two ends of its descents, Si2–O14 forms.", "unstable_mode_per_cm": "121i", "that_mode_mostly_changes": ["Si2–O14"], "free_energy_at_25_C_kJ_per_mol": {"ωB97M-V": 41.1, "PBE0-D3(BJ)": 41.9, "r²SCAN-D4": 41.0, "LC-ωPBE-D3(BJ)": 41.9, "ωB97M-V in C-PCM": 38.6}, "energy_without_thermal_terms_by_ωB97M-V_kJ_per_mol": -43.7, "centre": "Si2", "centre's_charge": 1.83, "centre's_neighbours": [{"atoms": "Si2–N10", "group": "NH₂(Si), which leaves", "length_ang": 1.887, "bond_order": 0.51, "charge": -0.94, "hydrogen_bonds_accepted": 0}, {"atoms": "Si2–O1", "group": "OH", "length_ang": 1.628, "bond_order": 0.77, "charge": -0.92, "hydrogen_bonds_accepted": 0, "angle_from_the_leaving_atom": 95}, {"atoms": "Si2–O3", "group": "OH", "length_ang": 1.643, "bond_order": 0.76, "charge": -0.9, "hydrogen_bonds_accepted": 0, "angle_from_the_leaving_atom": 94}, {"atoms": "Si2–N4", "group": "NH(Si)", "length_ang": 1.708, "bond_order": 0.8, "charge": -1.19, "hydrogen_bonds_accepted": 0, "angle_from_the_leaving_atom": 100}, {"atoms": "Si2–O14", "group": "OH₂", "length_ang": 2.346, "bond_order": 0.2, "charge": -0.75, "hydrogen_bonds_accepted": 0, "angle_from_the_leaving_atom": 175}]}, {"point": "intermediate 1", "what": "an adduct", "molecules": "Si₄H₁₅N₄O₃⁺ + 3 H₂O", "free_energy_at_25_C_kJ_per_mol": {"ωB97M-V": 39.7, "PBE0-D3(BJ)": 38.7, "r²SCAN-D4": 36.2, "LC-ωPBE-D3(BJ)": 35.7, "ωB97M-V in C-PCM": 37.7}, "energy_without_thermal_terms_by_ωB97M-V_kJ_per_mol": -49.4, "note": "It's the same molecule as intermediate 3, but for its conformer and any protons away from the centre, with a like group named as the one that leaves. So no saddle need be crossed between them.", "centre": "Si2", "centre's_charge": 1.81, "centre's_neighbours": [{"atoms": "Si2–N10", "group": "NH₂(Si), which leaves", "length_ang": 1.962, "bond_order": 0.45, "charge": -0.94, "hydrogen_bonds_accepted": 0}, {"atoms": "Si2–O1", "group": "OH", "length_ang": 1.655, "bond_order": 0.74, "charge": -0.9, "hydrogen_bonds_accepted": 0, "angle_from_the_leaving_atom": 89}, {"atoms": "Si2–O3", "group": "OH₂", "length_ang": 1.869, "bond_order": 0.44, "charge": -0.72, "hydrogen_bonds_accepted": 0, "angle_from_the_leaving_atom": 174}, {"atoms": "Si2–N4", "group": "NH(Si)", "length_ang": 1.744, "bond_order": 0.72, "charge": -1.17, "hydrogen_bonds_accepted": 1, "angle_from_the_leaving_atom": 93}, {"atoms": "Si2–O12", "group": "OH", "length_ang": 1.661, "bond_order": 0.71, "charge": -0.89, "hydrogen_bonds_accepted": 0, "angle_from_the_leaving_atom": 85}], "imaginary_modes_counted_as_real_per_cm": ["51i"]}, {"point": "saddle 2", "what": "Between the two ends of its descents, H34 moves from O13 to O12.", "unstable_mode_per_cm": "471i", "that_mode_mostly_changes": ["O13–H34", "O12–H34"], "free_energy_at_25_C_kJ_per_mol": {"ωB97M-V": 38.2, "PBE0-D3(BJ)": 34.5, "r²SCAN-D4": 30.7, "LC-ωPBE-D3(BJ)": 35.0, "ωB97M-V in C-PCM": 36.2}, "energy_without_thermal_terms_by_ωB97M-V_kJ_per_mol": -41.0, "note": "By ωB97M-V, with the thermal terms, it lies under a neighbouring minimum, and so is no barrier from that side.", "centre": "Si2", "centre's_charge": 1.81, "centre's_neighbours": [{"atoms": "Si2–N10", "group": "NH₂(Si), which leaves", "length_ang": 1.992, "bond_order": 0.42, "charge": -0.94, "hydrogen_bonds_accepted": 0}, {"atoms": "Si2–O1", "group": "OH", "length_ang": 1.663, "bond_order": 0.71, "charge": -0.91, "hydrogen_bonds_accepted": 0, "angle_from_the_leaving_atom": 85}, {"atoms": "Si2–O3", "group": "OH", "length_ang": 1.673, "bond_order": 0.71, "charge": -0.92, "hydrogen_bonds_accepted": 0, "angle_from_the_leaving_atom": 86}, {"atoms": "Si2–N4", "group": "NH(Si)", "length_ang": 1.737, "bond_order": 0.75, "charge": -1.19, "hydrogen_bonds_accepted": 0, "angle_from_the_leaving_atom": 93}, {"atoms": "Si2–O13", "group": "OH", "length_ang": 1.831, "bond_order": 0.49, "charge": -0.79, "hydrogen_bonds_accepted": 1, "angle_from_the_leaving_atom": 174}], "other_changing_bonds": [{"atoms": "O12–H34", "length_ang": 1.169, "bond_order": 0.46}, {"atoms": "O13–H34", "length_ang": 1.252, "bond_order": 0.38}]}, {"point": "intermediate 2", "what": "an adduct", "molecules": "Si₄H₁₅N₄O₃⁺ + 3 H₂O", "free_energy_at_25_C_kJ_per_mol": {"ωB97M-V": 40.4, "PBE0-D3(BJ)": 42.2, "r²SCAN-D4": 38.9, "LC-ωPBE-D3(BJ)": 39.5, "ωB97M-V in C-PCM": 37.4}, "energy_without_thermal_terms_by_ωB97M-V_kJ_per_mol": -48.3, "centre": "Si2", "centre's_charge": 1.82, "centre's_neighbours": [{"atoms": "Si2–N10", "group": "NH₂(Si), which leaves", "length_ang": 2.147, "bond_order": 0.33, "charge": -0.95, "hydrogen_bonds_accepted": 0}, {"atoms": "Si2–O1", "group": "OH", "length_ang": 1.67, "bond_order": 0.72, "charge": -0.91, "hydrogen_bonds_accepted": 0, "angle_from_the_leaving_atom": 82}, {"atoms": "Si2–O3", "group": "OH", "length_ang": 1.661, "bond_order": 0.72, "charge": -0.89, "hydrogen_bonds_accepted": 1, "angle_from_the_leaving_atom": 87}, {"atoms": "Si2–N4", "group": "NH(Si)", "length_ang": 1.756, "bond_order": 0.69, "charge": -1.18, "hydrogen_bonds_accepted": 0, "angle_from_the_leaving_atom": 86}, {"atoms": "Si2–O11", "group": "OH", "length_ang": 1.729, "bond_order": 0.6, "charge": -0.89, "hydrogen_bonds_accepted": 1, "angle_from_the_leaving_atom": 178}]}, {"point": "saddle 3", "what": "Between the two ends of its descents, Si2–N10 breaks.", "unstable_mode_per_cm": "110i", "that_mode_mostly_changes": ["Si2–N10"], "free_energy_at_25_C_kJ_per_mol": {"ωB97M-V": 39.9, "PBE0-D3(BJ)": 43.0, "r²SCAN-D4": 39.1, "LC-ωPBE-D3(BJ)": 41.5, "ωB97M-V in C-PCM": 36.2}, "energy_without_thermal_terms_by_ωB97M-V_kJ_per_mol": -47.0, "note": "By ωB97M-V, with the thermal terms, it lies under a neighbouring minimum, and so is no barrier from that side.", "centre": "Si2", "centre's_charge": 1.84, "centre's_neighbours": [{"atoms": "Si2–N10", "group": "NH₂(Si), which leaves", "length_ang": 2.338, "bond_order": 0.24, "charge": -0.97, "hydrogen_bonds_accepted": 0}, {"atoms": "Si2–O1", "group": "OH", "length_ang": 1.66, "bond_order": 0.74, "charge": -0.91, "hydrogen_bonds_accepted": 0, "angle_from_the_leaving_atom": 79}, {"atoms": "Si2–O3", "group": "OH", "length_ang": 1.65, "bond_order": 0.73, "charge": -0.89, "hydrogen_bonds_accepted": 1, "angle_from_the_leaving_atom": 85}, {"atoms": "Si2–N4", "group": "NH(Si)", "length_ang": 1.745, "bond_order": 0.7, "charge": -1.18, "hydrogen_bonds_accepted": 0, "angle_from_the_leaving_atom": 84}, {"atoms": "Si2–O11", "group": "OH", "length_ang": 1.708, "bond_order": 0.63, "charge": -0.89, "hydrogen_bonds_accepted": 1, "angle_from_the_leaving_atom": 177}]}, {"point": "the products' complex", "molecules": "Si₄H₁₅N₄O₃⁺ + 3 H₂O", "free_energy_at_25_C_kJ_per_mol": {"ωB97M-V": -29.5, "PBE0-D3(BJ)": -34.0, "r²SCAN-D4": -35.9, "LC-ωPBE-D3(BJ)": -26.8, "ωB97M-V in C-PCM": -39.5}, "energy_without_thermal_terms_by_ωB97M-V_kJ_per_mol": -109.6, "centre": "Si2", "centre's_charge": 1.9, "centre's_neighbours": [{"atoms": "Si2–N10", "group": "NH₃(Si), which leaves", "length_ang": 4.75, "bond_order": 0, "charge": -0.8, "hydrogen_bonds_accepted": 0}, {"atoms": "Si2–O1", "group": "OH", "length_ang": 1.628, "bond_order": 0.77, "charge": -0.91, "hydrogen_bonds_accepted": 1}, {"atoms": "Si2–O3", "group": "OH", "length_ang": 1.659, "bond_order": 0.69, "charge": -0.88, "hydrogen_bonds_accepted": 2}, {"atoms": "Si2–N4", "group": "NH(Si)", "length_ang": 1.706, "bond_order": 0.78, "charge": -1.2, "hydrogen_bonds_accepted": 0}, {"atoms": "Si2–O12", "group": "OH", "length_ang": 1.642, "bond_order": 0.76, "charge": -0.91, "hydrogen_bonds_accepted": 0}]}], "barrier": {"at_25_C_kJ_per_mol": {"ωB97M-V": 41.1, "PBE0-D3(BJ)": 43.0, "r²SCAN-D4": 41.0, "LC-ωPBE-D3(BJ)": 41.9, "ωB97M-V in C-PCM": 38.6}, "range_over_the_methods_kJ_per_mol": 4.4, "that_range_as_percent_of_ωB97M-V's_barrier": 11, "by_ωB97M-V_it_runs": "from the separate reactants to saddle 1", "its_parts_by_ωB97M-V_kJ_per_mol": {"energy_in_a_vacuum": -110.6, "the_continuum": 66.8, "zero_point_energy": 21.9, "thermal_enthalpy": -6.5, "minus_T_times_entropy": 69.6}, "the_same_rise_by_the_structures'_B3LYP-D4_kJ_per_mol": 48.1, "the_same_rise_in_repeats_kJ_per_mol": {"ωB97M-V/def2-QZVPPD": 44.0, "ωB97M-V by Psi4": 41.6}}, "rates": [{"celsius": 25, "barrier_by_ωB97M-V_kJ_per_mol": 41.1, "log10_of_the_rate_per_second_with_1_mol_per_L_of_etchant": {"ωB97M-V": 5.6, "PBE0-D3(BJ)": 5.3, "r²SCAN-D4": 5.6, "LC-ωPBE-D3(BJ)": 5.5, "ωB97M-V in C-PCM": 6.0}, "log10_of_the_dilute_rate_constant_from_the_separate_reactants_by_ωB97M-V_L_per_mol_s": 5.6}, {"celsius": 80, "barrier_by_ωB97M-V_kJ_per_mol": 53.4, "log10_of_the_rate_per_second_with_1_mol_per_L_of_etchant": {"ωB97M-V": 5.0, "PBE0-D3(BJ)": 4.7, "r²SCAN-D4": 5.0, "LC-ωPBE-D3(BJ)": 4.8, "ωB97M-V in C-PCM": 5.3}}, {"celsius": 160, "barrier_by_ωB97M-V_kJ_per_mol": 71.2, "log10_of_the_rate_per_second_with_1_mol_per_L_of_etchant": {"ωB97M-V": 4.4, "PBE0-D3(BJ)": 4.2, "r²SCAN-D4": 4.4, "LC-ωPBE-D3(BJ)": 4.3, "ωB97M-V in C-PCM": 4.7}}], "another_path": {"mechanism": "associative: the centre takes a new group, and the bond breaks afterwards", "points": ["the reactants' complex", {"point": "saddle 4", "what": "Between the two ends of its descents, Si2–O14 forms.", "unstable_mode_per_cm": "134i", "that_mode_mostly_changes": ["Si2–O14"], "free_energy_at_25_C_kJ_per_mol": {"ωB97M-V": 49.2, "PBE0-D3(BJ)": 57.7, "r²SCAN-D4": 54.6, "LC-ωPBE-D3(BJ)": 52.6, "ωB97M-V in C-PCM": 44.0}, "energy_without_thermal_terms_by_ωB97M-V_kJ_per_mol": -17.1, "centre": "Si2", "centre's_charge": 1.83, "centre's_neighbours": [{"atoms": "Si2–N10", "group": "NH(Si), which leaves", "length_ang": 1.7, "bond_order": 0.79, "charge": -1.2, "hydrogen_bonds_accepted": 0}, {"atoms": "Si2–O1", "group": "OH", "length_ang": 1.622, "bond_order": 0.79, "charge": -0.9, "hydrogen_bonds_accepted": 0, "angle_from_the_leaving_atom": 120}, {"atoms": "Si2–O3", "group": "OH", "length_ang": 1.642, "bond_order": 0.77, "charge": -0.89, "hydrogen_bonds_accepted": 0, "angle_from_the_leaving_atom": 115}, {"atoms": "Si2–N4", "group": "NH₂(Si)", "length_ang": 1.881, "bond_order": 0.51, "charge": -0.96, "hydrogen_bonds_accepted": 0, "angle_from_the_leaving_atom": 101}, {"atoms": "Si2–O14", "group": "OH₂", "length_ang": 2.4, "bond_order": 0.17, "charge": -0.74, "hydrogen_bonds_accepted": 0, "angle_from_the_leaving_atom": 82}]}, {"point": "intermediate 3", "what": "an adduct", "molecules": "Si₄H₁₅N₄O₃⁺ + 3 H₂O", "free_energy_at_25_C_kJ_per_mol": {"ωB97M-V": 40.0, "PBE0-D3(BJ)": 45.9, "r²SCAN-D4": 42.7, "LC-ωPBE-D3(BJ)": 40.2, "ωB97M-V in C-PCM": 37.2}, "energy_without_thermal_terms_by_ωB97M-V_kJ_per_mol": -32.7, "note": "It's the same molecule as intermediate 1, but for its conformer and any protons away from the centre, with a like group named as the one that leaves. So no saddle need be crossed between them.", "centre": "Si2", "centre's_charge": 1.81, "centre's_neighbours": [{"atoms": "Si2–N10", "group": "NH(Si), which leaves", "length_ang": 1.724, "bond_order": 0.75, "charge": -1.2, "hydrogen_bonds_accepted": 0}, {"atoms": "Si2–O1", "group": "OH", "length_ang": 1.647, "bond_order": 0.73, "charge": -0.91, "hydrogen_bonds_accepted": 0, "angle_from_the_leaving_atom": 122}, {"atoms": "Si2–O3", "group": "OH", "length_ang": 1.661, "bond_order": 0.74, "charge": -0.9, "hydrogen_bonds_accepted": 0, "angle_from_the_leaving_atom": 119}, {"atoms": "Si2–N4", "group": "NH₂(Si)", "length_ang": 1.951, "bond_order": 0.46, "charge": -0.95, "hydrogen_bonds_accepted": 0, "angle_from_the_leaving_atom": 94}, {"atoms": "Si2–O14", "group": "OH₂", "length_ang": 1.935, "bond_order": 0.37, "charge": -0.69, "hydrogen_bonds_accepted": 0, "angle_from_the_leaving_atom": 88}]}, "intermediate 1", "saddle 2", "intermediate 2", "saddle 3", "the products' complex"], "barrier_at_25_C_kJ_per_mol": {"ωB97M-V": 49.2, "PBE0-D3(BJ)": 57.7, "r²SCAN-D4": 54.6, "LC-ωPBE-D3(BJ)": 52.6, "ωB97M-V in C-PCM": 44.0}}, "net_reaction": {"about": "That bond's reaction with the neutral reagent, between separate molecules in the continuum with no explicit water, each at 1 mol/L but for water, which is pure. Against eight measured equilibria, ωB97M-V's net reactions are 28 kJ/mol (109%) too favourable for the four in which HF replaces a borate's OH, and 6 (47%) off on average for the rest.", "smiles": "O + O[Si]1(O)N[SiH2]N[SiH2]N[SiH2]N1 >> N[SiH2]N[SiH2]N[SiH2]N[Si](O)(O)O", "free_energy_at_25_C_kJ_per_mol": {"ωB97M-V": -14.1, "PBE0-D3(BJ)": -19.0, "r²SCAN-D4": -24.1, "LC-ωPBE-D3(BJ)": -12.3, "CCSD(T)": -13.2, "ωB97M-V in C-PCM": -15.2}, "energy_without_thermal_terms_by_ωB97M-V_kJ_per_mol": -52.4}, "other_saddles_or_held_points": {"about": "These are the structures' own B3LYP-D4 energies, with no thermal terms, above the reactants' complex. None is on the paths above.", "list": [{"between": ["the products' complex", "an adduct"], "is_a_saddle": true, "energy_kJ_per_mol": 21.0, "changing_bonds_ang": ["Si–N 2.49"]}, {"between": ["intermediate 1", "an adduct"], "is_a_saddle": true, "energy_kJ_per_mol": 51.5, "changing_bonds_ang": ["N–H 1.67", "O–H 1.03", "O–H 1.16", "O–H 1.56", "O–H 1.02", "O–H 1.26"]}, {"between": ["the products' complex", "intermediate 1"], "is_a_saddle": true, "energy_kJ_per_mol": 53.0, "changing_bonds_ang": ["Si–N 2.80", "O–H 1.12", "O–H 1.32"]}]}, "starts_in_the_search": 10845, "series": ["Si(OH)₂ in a ring of NH and SiH₂, in which what changes is the ring's size", "Si(OH)₂–NH in the ring Si(OH)₂NH(SiH₂NH)₃ with each etchant"], "structures_ang": {"the separate cluster": ["O -1.517 -2.565 1.711", "Si -0.863 -1.214 1.038", "O -0.371 -0.278 2.311", "N 0.522 -1.496 0.069", "Si 2.095 -0.783 0.196", "N 1.982 0.932 0.028", "Si 1.036 1.786 -1.146", "N -0.671 1.813 -0.865", "Si -1.829 0.583 -1.235", "N -2.094 -0.518 0.079", "H -0.992 -3.049 2.367", "H -0.110 0.636 2.122", "H 0.406 -2.160 -0.698", "H 2.757 -1.037 1.498", "H 2.887 -1.416 -0.888", "H 2.476 1.496 0.721", "H 1.216 1.107 -2.451", "H 1.536 3.179 -1.173", "H -0.978 2.491 -0.162", "H -3.153 1.175 -1.542", "H -1.289 -0.119 -2.422", "H -3.048 -0.562 0.442"], "the reactants' complex": ["O -2.067 1.132 0.695", "Si -1.075 -0.123 0.446", "O -0.931 -0.620 -1.088", "N -1.459 -1.452 1.419", "Si -1.767 -3.110 0.970", "N -0.367 -3.804 0.242", "Si 1.261 -3.600 0.773", "N 1.952 -2.027 0.481", "Si 1.899 -0.659 1.484", "N 0.590 0.512 0.921", "O 0.661 4.238 -0.233", "O -0.615 1.456 -2.763", "O 1.657 1.895 -1.295", "O -1.723 3.195 -0.962", "H -1.989 1.946 0.122", "H -0.835 0.064 -1.803", "H -1.688 -1.233 2.391", "H -2.873 -3.249 -0.006", "H -2.136 -3.763 2.248", "H -0.501 -4.228 -0.678", "H 1.278 -3.760 2.245", "H 2.100 -4.597 0.076", "H 2.361 -1.890 -0.448", "H 1.513 -1.028 2.855", "H 3.120 0.164 1.413", "H 0.474 1.236 1.647", "H 0.793 4.231 0.728", "H 1.165 3.459 -0.566", "H -2.425 3.855 -1.074", "H -0.852 1.482 -3.703", "H -1.132 2.169 -2.315", "H 1.004 1.717 -2.011", "H 0.989 1.038 0.099", "H 2.530 1.665 -1.647", "H -0.912 3.689 -0.664"], "saddle 1": ["O -0.063 -1.064 1.845", "Si 1.205 -0.132 1.428", "O 2.345 0.064 2.593", "N 1.100 1.004 0.156", "Si 1.411 0.980 -1.544", "N 0.037 0.461 -2.492", "Si -0.317 -1.234 -2.698", "N -0.187 -1.969 -1.135", "Si 1.128 -2.739 -0.376", "N 2.146 -1.523 0.566", "O -2.546 -0.416 1.197", "O -1.551 3.024 1.194", "O -2.206 1.330 -0.883", "O 0.131 1.544 2.669", "H -1.001 -0.779 1.648", "H 2.197 0.786 3.221", "H 0.698 1.896 0.443", "H 2.534 0.037 -1.768", "H 1.754 2.346 -1.987", "H -0.168 1.057 -3.299", "H -1.686 -1.368 -3.240", "H 0.664 -1.918 -3.573", "H -0.963 -1.744 -0.506", "H 0.729 -3.729 0.635", "H 2.048 -3.273 -1.395", "H 2.643 -2.037 1.309", "H 2.905 -1.150 -0.020", "H -3.010 -1.213 0.898", "H -2.490 0.167 0.402", "H -1.827 2.472 0.424", "H -2.375 3.283 1.632", "H -1.451 1.062 -1.463", "H -2.938 1.547 -1.480", "H -0.551 2.088 2.185", "H -0.344 1.141 3.412"], "intermediate 1": ["O 0.409 2.494 1.168", "Si -0.066 0.965 0.749", "O -0.866 1.596 -0.818", "N 1.073 -0.015 -0.137", "Si 0.729 -1.158 -1.398", "N -0.694 -2.094 -1.028", "Si -1.125 -2.820 0.502", "N 0.037 -2.453 1.730", "Si 0.046 -1.325 3.014", "N 0.599 0.333 2.483", "O 2.832 1.862 -1.535", "O -1.523 0.333 1.232", "O -2.679 -0.046 -1.730", "O 0.536 2.888 -2.541", "H 0.191 3.210 0.553", "H -0.332 2.117 -1.518", "H 1.829 -0.380 0.446", "H 0.471 -0.489 -2.692", "H 1.951 -1.991 -1.517", "H -0.994 -2.668 -1.825", "H -1.174 -4.288 0.296", "H -2.446 -2.352 0.970", "H 0.903 -2.995 1.660", "H -1.278 -1.121 3.619", "H 1.052 -1.753 4.008", "H 0.280 1.014 3.186", "H 3.303 2.418 -0.895", "H 2.302 1.235 -0.989", "H 0.465 3.848 -2.424", "H -1.587 1.053 -1.269", "H -2.310 0.428 0.677", "H -2.849 -0.033 -2.685", "H 1.624 0.404 2.517", "H -2.163 -0.868 -1.564", "H 1.453 2.648 -2.244"], "saddle 2": ["O -0.589 1.752 0.131", "Si -1.095 0.788 -1.127", "O -1.914 1.496 -2.403", "N -0.653 -0.888 -1.244", "Si 0.726 -1.857 -1.587", "N 1.716 -2.175 -0.178", "Si 2.889 -1.007 0.366", "N 2.125 0.539 0.295", "Si 2.031 1.671 -0.982", "N 0.571 1.406 -2.027", "O -1.609 1.897 2.779", "O -2.308 -0.552 1.967", "O -2.643 0.387 -0.235", "O -0.176 -2.089 2.044", "H -1.082 1.796 0.974", "H -2.879 1.519 -2.326", "H -1.393 -1.476 -0.857", "H 0.285 -3.177 -2.088", "H 1.544 -1.158 -2.609", "H 1.972 -3.158 -0.052", "H 3.294 -1.349 1.748", "H 4.081 -0.944 -0.514", "H 1.391 0.678 0.996", "H 3.201 1.463 -1.860", "H 1.932 3.068 -0.527", "H 0.309 2.308 -2.444", "H -0.892 2.054 3.413", "H -2.330 2.486 3.056", "H -0.357 -3.011 2.283", "H -1.497 -1.154 1.963", "H -2.051 0.271 2.463", "H -3.311 -0.114 -0.728", "H 0.788 0.812 -2.836", "H -2.497 -0.148 0.887", "H 0.422 -2.136 1.259"], "intermediate 2": ["O -2.768 1.105 -1.391", "Si -1.425 0.294 -0.822", "O 0.053 0.525 -1.545", "N -1.554 -0.422 0.777", "Si -0.940 -1.904 1.337", "N 0.899 -1.760 1.436", "Si 1.590 -0.307 2.329", "N 1.372 1.120 1.424", "Si 0.101 2.281 1.521", "N -1.100 2.157 0.196", "O -1.640 -1.183 -1.695", "O 0.081 -3.125 -2.502", "O 1.863 -1.510 -1.137", "O 1.533 2.787 -1.191", "H -3.275 0.602 -2.046", "H 0.554 1.364 -1.426", "H -1.947 0.160 1.516", "H -1.148 -3.061 0.453", "H -1.360 -2.149 2.728", "H 1.285 -2.622 1.852", "H 0.824 -0.254 3.585", "H 3.014 -0.641 2.498", "H 2.083 1.306 0.713", "H -0.657 1.977 2.751", "H 0.633 3.655 1.527", "H -0.923 2.852 -0.537", "H -2.026 2.407 0.561", "H -2.447 -1.666 -1.465", "H -0.567 -2.412 -2.265", "H 0.153 -3.091 -3.468", "H 1.410 -2.213 -1.658", "H 1.300 -1.743 0.445", "H 1.316 -0.715 -1.343", "H 2.455 2.627 -1.446", "H 1.260 3.559 -1.712"], "saddle 3": ["O -2.765 1.107 -1.370", "Si -1.451 0.222 -0.875", "O 0.019 0.515 -1.565", "N -1.563 -0.445 0.733", "Si -0.937 -1.909 1.328", "N 0.898 -1.752 1.445", "Si 1.583 -0.297 2.342", "N 1.376 1.126 1.434", "Si 0.131 2.320 1.549", "N -1.078 2.234 0.257", "O -1.675 -1.220 -1.762", "O 0.121 -3.150 -2.502", "O 1.867 -1.503 -1.129", "O 1.505 2.762 -1.205", "H -3.314 0.658 -2.031", "H 0.504 1.361 -1.421", "H -1.953 0.161 1.455", "H -1.128 -3.073 0.449", "H -1.375 -2.139 2.716", "H 1.285 -2.613 1.864", "H 0.808 -0.241 3.593", "H 3.003 -0.644 2.525", "H 2.074 1.293 0.705", "H -0.605 2.023 2.798", "H 0.724 3.672 1.577", "H -0.916 2.916 -0.488", "H -2.012 2.448 0.620", "H -2.473 -1.719 -1.536", "H -0.549 -2.451 -2.298", "H 0.214 -3.137 -3.466", "H 1.421 -2.212 -1.649", "H 1.304 -1.734 0.457", "H 1.322 -0.711 -1.345", "H 2.415 2.592 -1.496", "H 1.223 3.541 -1.710"], "the products' complex": ["O 0.690 0.294 -1.877", "Si 0.761 1.710 -1.078", "O -0.701 1.907 -0.320", "N 2.090 1.604 -0.014", "Si 3.140 0.309 0.453", "N 2.272 -0.745 1.530", "Si 1.075 -0.212 2.674", "N -0.532 -0.096 2.026", "Si -1.780 -1.246 2.030", "N -1.925 -1.943 0.338", "O -1.393 -0.269 -3.403", "O 0.873 3.040 -2.035", "O -2.809 0.317 -1.140", "O 0.715 -2.213 -0.606", "H -0.064 0.120 -2.516", "H -0.950 2.794 -0.018", "H 2.340 2.497 0.418", "H 3.591 -0.496 -0.705", "H 4.314 0.945 1.098", "H 2.749 -1.615 1.780", "H 1.038 -1.213 3.761", "H 1.431 1.135 3.174", "H -0.707 0.740 1.455", "H -1.441 -2.384 2.902", "H -3.122 -0.691 2.282", "H -2.338 -1.226 -0.301", "H -0.974 -2.176 -0.050", "H -1.553 0.353 -4.130", "H -2.077 -0.062 -2.722", "H -2.513 -2.785 0.282", "H 1.725 3.238 -2.453", "H -3.690 0.704 -1.028", "H -2.166 0.988 -0.813", "H 1.223 -1.915 0.176", "H 0.708 -1.408 -1.168"], "saddle 4": ["O -0.513 0.053 -0.704", "Si 0.059 -1.091 0.294", "O 0.006 -2.668 -0.158", "N -1.468 -1.036 1.391", "Si -2.138 0.626 1.770", "N -0.915 1.757 2.131", "Si 0.048 2.770 1.105", "N 1.596 2.055 0.824", "Si 2.326 0.655 1.519", "N 1.272 -0.713 1.424", "O -3.374 -2.602 -0.068", "O 0.626 1.442 -2.738", "O 0.931 -1.107 -3.795", "O 1.910 -1.040 -1.233", "H 0.007 0.512 -1.405", "H -0.866 -3.086 -0.242", "H -1.280 -1.541 2.267", "H -2.983 0.407 2.961", "H -2.917 0.995 0.579", "H -0.681 1.815 3.126", "H 0.208 4.084 1.780", "H -0.688 2.980 -0.162", "H 2.214 2.589 0.209", "H 2.622 0.790 2.970", "H 3.614 0.481 0.805", "H 1.212 -1.245 2.295", "H -3.344 -3.562 0.069", "H -3.303 -2.490 -1.029", "H -2.222 -1.592 0.924", "H 1.466 1.881 -2.533", "H 0.031 2.153 -3.025", "H 0.794 -0.145 -3.659", "H 1.565 -1.175 -4.525", "H 2.535 -1.741 -0.998", "H 1.649 -1.212 -2.170"], "intermediate 3": ["O -0.574 0.031 -0.750", "Si 0.163 -1.132 0.154", "O -0.038 -2.728 -0.261", "N -1.398 -1.092 1.323", "Si -2.052 0.554 1.730", "N -0.845 1.711 2.080", "Si 0.113 2.729 1.058", "N 1.663 2.020 0.771", "Si 2.364 0.599 1.463", "N 1.273 -0.739 1.414", "O -3.463 -2.534 -0.122", "O 0.488 1.551 -2.810", "O 1.124 -0.986 -3.601", "O 1.660 -1.089 -1.072", "H -0.109 0.540 -1.448", "H -0.810 -3.194 0.089", "H -1.211 -1.621 2.184", "H -2.860 0.339 2.950", "H -2.890 0.936 0.584", "H -0.621 1.783 3.076", "H 0.273 4.040 1.742", "H -0.624 2.954 -0.206", "H 2.296 2.570 0.187", "H 2.699 0.749 2.905", "H 3.625 0.373 0.716", "H 0.987 -1.037 2.346", "H -3.571 -3.459 0.150", "H -3.216 -2.586 -1.059", "H -2.167 -1.617 0.854", "H 1.234 2.121 -2.565", "H -0.176 2.149 -3.187", "H 0.909 -0.025 -3.569", "H 1.897 -1.063 -4.182", "H 2.371 -1.718 -0.870", "H 1.486 -1.131 -2.075"]}, "run_times": ["search by a learned potential (OrbMol-v2) plus a model of solvation (35 atoms): 749 s on 32 vCPUs (AMD EPYC).", "convergence of saddles, with the descents to their ends, by B3LYP-D4 in C-PCM water, in PySCF, 8 runs (35 atoms): 660 to 1,120 s each on 16 vCPUs (AMD EPYC, Intel Xeon).", "relaxation of the lowest candidates by B3LYP-D4 in C-PCM water, in PySCF, 5 runs (35 atoms): 387 to 941 s each on 16 vCPUs (AMD EPYC, Intel Xeon).", "vibrations by B3LYP-D4 in C-PCM water, in PySCF, 9 runs (35 atoms): 942 to 1,467 s each on 32 vCPUs (AMD EPYC).", "def2-TZVPD single points in PySCF, in four functionals in SMD water, and in ωB97M-V also in C-PCM and a vacuum, 13 runs (35 atoms): 861 to 1,677 s each on 8 vCPUs (AMD EPYC, Intel Xeon).", "search by a learned potential (OrbMol-v2) plus a model of solvation, 3 runs (13 to 25 atoms): 130 to 425 s each on 16 vCPUs (AMD EPYC).", "relaxation of the lowest candidates by B3LYP-D4 in C-PCM water, in PySCF, 2 runs (22 to 25 atoms): 275 to 413 s each on 8 vCPUs (AMD EPYC).", "vibrations by B3LYP-D4 in C-PCM water, in PySCF, 2 runs (22 to 25 atoms): 524 to 921 s each on 16 vCPUs (AMD EPYC, Intel Xeon).", "relaxation of the lowest candidates by B3LYP-D4 in C-PCM water, in PySCF, 2 runs (3 to 13 atoms): 17 to 107 s each on 4 vCPUs (AMD EPYC).", "vibrations by B3LYP-D4 in C-PCM water, in PySCF, 2 runs (3 to 13 atoms): 7 to 149 s each on 4 vCPUs (AMD EPYC, Intel Xeon).", "search by a learned potential (OrbMol-v2) plus a model of solvation (3 atoms): 10 s on 4 vCPUs (AMD EPYC).", "ωB97M-V/def2-QZVPPD single point in SMD water, in PySCF, 9 runs (35 atoms): 312 to 467 s each on 32 vCPUs (AMD EPYC, Intel Xeon).", "def2-TZVPD single points in PySCF, in four functionals in SMD water, and in ωB97M-V also in C-PCM and a vacuum, 4 runs (3 to 25 atoms): 18 to 646 s each on 4 vCPUs (AMD EPYC).", "ωB97M-V/def2-QZVPPD single point in SMD water, in PySCF (22 atoms): 295 s on 8 vCPUs (AMD EPYC).", "ωB97M-V/def2-QZVPPD single point in SMD water, in PySCF (13 atoms): 79 s on 4 vCPUs (Intel Xeon)."]}